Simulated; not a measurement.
{"formula": "Zn2SiO4", "space_group": "Imma", "property": "dielectric response", "method": {"name": "r²SCAN perturbation theory, at 0 K", "program": "dft", "known_error": "In our tests against measurements, in r²SCAN, electronic permittivities of main-group and closed-shell compounds were typically 4% too high (65 crystals), and static ones under 20 were 4% off (85, mostly measured at room temperature)."}, "notes": ["The indices and the reflectance, at normal incidence, hold well below the gap and above the vibrations, and the polarisability is by Clausius and Mossotti's relation. A single permittivity is a mean over directions, and the single index and the reflectance follow from the mean electronic permittivity. The principal indices are listed lowest first, and the birefringence is their spread.", "Tensors have x along a and y in the plane of a and b, and a Born tensor is that of the atom at its site's listed position, with a row for each direction of the field. An element's sites are numbered in the structure's order.", "The listed frequencies are harmonic, at Γ and transverse, with each degenerate set given once. Stability away from Γ wasn't calculated.", "The remaining notes are on the crystal's structure and ground state.", "A real form can lie above another if it is made at high pressure or temperature. DFT can also misrank two forms, as r²SCAN puts rutile above anatase, and hcp Co above bcc.", "The gap in r²SCAN is typically 20 to 30% too narrow, by our tests."], "caution": "The crystal's structure or ground state is in some doubt; see the notes after the results.", "structure": {"cell": {"a": 5.736, "b": 11.498, "c": 8.389}, "sites": [["Zn", "4a", 0, 0, 0], ["Zn", "4e", 0, 0.25, 0.0303], ["Zn", "8g", 0.25, 0.6258, 0.25], ["Si", "8h", 0, 0.1208, 0.3828], ["O", "4e", 0, 0.25, 0.285], ["O", "4e", 0, 0.25, 0.7852], ["O", "8h", 0, 0.012, 0.2571], ["O", "16j", 0.2367, 0.123, 0.4916]], "relaxed_in": "r²SCAN", "starting_structure": "a measured one from the Crystallography Open Database"}, "values": {"static_permittivity": 11.7, "electronic_permittivity": 3.62, "ionic_permittivity": 8.1, "refractive_index": 1.9, "principal_refractive_indices": [1.887, 1.909, 1.909], "birefringence": 0.023, "reflectance_below_the_gap": 0.097, "electronic_polarisability_Å3_per_formula_unit": 7.69, "static_permittivity_tensor": [[10.9, 0, 0], [0, 11.2, 0], [0, 0, 13.1]], "electronic_permittivity_tensor": [[3.64, 0, 0], [0, 3.65, 0], [0, 0, 3.56]], "born_charges_e": [{"site": "Zn1", "mean": 2.4, "tensor": [[2.48, 0, 0], [0, 2.32, 0.04], [0, 0.1, 2.4]]}, {"site": "Zn2", "mean": 2.36, "tensor": [[2.43, 0, 0], [0, 2.3, 0], [0, 0, 2.36]]}, {"site": "Zn3", "mean": 2.34, "tensor": [[2.31, 0, 0.01], [0, 2.41, 0], [0.01, 0, 2.31]]}, {"site": "Si", "mean": 3.42, "tensor": [[3.51, 0, 0], [0, 3.52, 0.18], [0, 0.18, 3.22]]}, {"site": "O1", "mean": -2.02, "tensor": [[-1.27, 0, 0], [0, -2.76, 0], [0, 0, -2.03]]}, {"site": "O2", "mean": -2.06, "tensor": [[-2.3, 0, 0], [0, -2.18, 0], [0, 0, -1.7]]}, {"site": "O3", "mean": -2.05, "tensor": [[-1.68, 0, 0], [0, -2.36, -0.55], [0, -0.6, -2.11]]}, {"site": "O4", "mean": -2.03, "tensor": [[-2.41, -0.07, -0.46], [-0.04, -1.7, -0.05], [-0.46, -0.05, -1.97]]}], "infrared_active_frequencies_cm-1": [84, 101, 143, 146, 156, 163, 171, 187, 211, 219, 252, 254, 268, 275, 282, 300, 332, 370, 372, 386, 424, 426, 471, 472, 481, 494, 513, 552, 677, 786, 837, 858, 877, 882, 916], "permittivity_that_each_adds": [0.05, 0.07, 0.01, 0.04, 0.52, 0.19, 0.13, 0.25, 0.55, 1.69, 1.14, 0.29, 0.47, 0.11, 0.0, 0.16, 0.1, 0.0, 0.0, 0.35, 0.64, 0.15, 0.08, 0.07, 0.0, 0.05, 0.08, 0.03, 0.05, 0.19, 0.0, 0.02, 0.31, 0.22, 0.09], "other_optical_frequencies_cm-1": [98, 124, 126, 133, 154, 155, 163, 173, 184, 209, 219, 241, 242, 245, 254, 260, 272, 279, 283, 307, 307, 343, 348, 356, 377, 412, 412, 424, 430, 460, 472, 498, 524, 538, 542, 565, 580, 700, 778, 834, 851, 866, 871, 874, 900, 905], "highest_polar_longitudinal_frequency_cm-1": 1002}, "measured": ["Measured: refractive index 1.77 (beta (modified spinel), at 589 nm, greatest principal value).", "Measured: refractive index 1.75 (beta (modified spinel), at 589 nm, least principal value).", "Measured on Zn2SiO4 (β): size of the birefringence 0.009 (at 589 nm).", "Measured on Zn2SiO4 (willemite, R-3): size of the birefringence 0.03 (at 589 nm).", "Measured on Zn2SiO4 (rhombohedral, R-3): size of the birefringence 0.02.", "Measured on Zn2SiO4 (willemite): static permittivity 6.6 (ceramic, millimeter-wave frequency).", "Measured on Zn2SiO4 (willemite, R-3): static permittivity 6.6 (ceramic, microwave frequency).", "Measured on Zn2SiO4 (willemite, R-3): static permittivity 6.6 (ceramic, at microwave frequency)."], "ground_state": {"method": "r²SCAN", "program": "dft", "energy_above_hull_meV_per_atom": 83, "magnetic_order": "none"}, "notes_on_the_results": {"notes": ["Of the 8.10 that the ions add to the mean permittivity, 1.69 comes from the vibration at 219 cm⁻¹ (kinetic energy 56% Zn and 39% O) and 1.14 from that at 252 cm⁻¹ (51% O and 46% Zn). The lowest vibration that adds 0.1 or more is at 156 cm⁻¹ (86% Zn and 10% O), and adds 0.52. The polar vibrations' mean frequency, weighted by what each adds and taken over inverse squares, is 241 cm⁻¹. That leaves out those under 101 cm⁻¹, which together add only 0.05.", "The lowest optical vibration's kinetic energy is 96% Zn, and the highest one's 59% O and 40% Si.", "The structure's symmetry forbids piezoelectricity.", "The remaining notes are on the crystal's structure and ground state.", "The crystal lies 83 meV per atom above another structure of this formula, a measured one (COD 9007627) in space group R-3."]}, "run_times": {"this_property": ["r²SCAN DFPT Γ-point phonons, permittivity and Born charges with their ground state (28 atoms, 32 k-points, further k-points of its own for the field's response): 62 s on 16 vCPUs (AMD EPYC)."]}}